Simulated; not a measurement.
{"formula": "RbCrSnCl6", "space_group": "P312", "property": "magnetic ground state among collinear orders", "method": {"name": "r²SCAN+U+rVV10 (U = 1 eV on Cr)", "program": "dft", "known_error": "On oxides and halides with a U in our tests, it told rightly whether a magnet has a net moment or is an antiferromagnet in 158 of 184, missed measured ordered moments by 0.3 μB on average, and gave an order to 10 of 11 that really have none. Its competing phases and elements may have used any of our builds. Put on one zero, their energies agreed within 0.13 meV per atom in nine of ten, but about one magnetic run in fifty ended in another state."}, "notes": ["The moments are spins alone, and a site's is that within a sphere whose radius is about 0.4 of its atom's shortest bond.", "The values with spin–orbit coupling rest on a further run, with no atom moved and the spins started along c. All the others leave it out.", "In our tests on five chlorides and bromides, the gap in r²SCAN with a U was up to 1.5 eV too narrow."], "caution": "Some of these results are doubtful; see the notes after them.", "values": {"magnetic_order": "antiferromagnetic", "kind_of_order_is_decided_in_this_method": true, "net_moment_μB_per_formula_unit": 0.0, "site_moments_μB": {"Cr": [2.73, -2.73]}, "with_spin_orbit": {"sizes_of_spin_moments_μB": {"Cr": 2.73}}, "without_it_on_the_same_k_points": {"sizes_of_spin_moments_μB": {"Cr": 2.73}}, "list_of_orders": [{"order": "the ground state's order (spins opposed in all of the Cr–Cr pairs at 6.77 Å and 2/3 at 6.87 Å)", "energy_meV_per_magnetic_atom": -2.0}, {"order": "spins opposed in none of the Cr–Cr pairs at 6.77 Å and 2/3 at 6.87 Å", "energy_meV_per_magnetic_atom": -1.9}, {"order": "spins opposed in all of the Cr–Cr pairs at 6.77 Å and none at 6.87 Å", "energy_meV_per_magnetic_atom": -0.1}, {"order": "parallel spins", "energy_meV_per_magnetic_atom": 0}]}, "structure": {"cell": {"a": 6.868, "c": 6.767}, "sites": [["Rb", "1a", 0, 0, 0], ["Cr", "1d", "1/3", "2/3", 0.5], ["Sn", "1f", "2/3", "1/3", 0.5], ["Cl", "6l", 0.0506, 0.3922, 0.2944]], "relaxed_in": "r²SCAN+U+rVV10 (U = 1 eV on Cr)", "starting_structure": "a calculated one from the Alexandria database"}, "ground_state": {"method": "r²SCAN+U+rVV10", "program": "dft", "energy_above_hull_meV_per_atom": 72}, "notes_on_the_results": {"notes": ["By their coarse meshes of k-points, the list's energies can be several meV off.", "Spins are opposed in all of the Cr–Cr pairs at 6.77 Å and in 2/3 at 6.87 Å. The spins form alternating (101) layers, 4.5 Å apart. With its spins parallel, the net moment is 3.00 μB per formula unit, which counts the spin outside the spheres too.", "This is the lowest state found from five collinear starts. The list's distances and energies, per Cr, are from rougher runs with fewer k-points, on the structure relaxed from parallel spins. With the full k-points, and relaxed only where that promised a gain, this state lies 2.0 meV per Cr below parallel spins. Relaxing this order promised next to no gain, so its structure is the one to which the parallel start relaxed. The list leaves out the state without moments, which lies at +3103."]}}